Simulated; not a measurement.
{"formula": "KSnPS4", "space_group": "P2_1/c", "property": "effective masses", "method": {"name": "r²SCAN without spin–orbit coupling or phonons, as the bare bands' conductivity masses, averaged over each edge's carriers at 300 K", "program": "The DFT code and BoltzTraP2 26.3.1", "known_error": "In our tests against HSE06 with spin–orbit coupling, r²SCAN's mean masses were 8% off for the electrons of 12 semiconductors and 13% off for the holes of nine, which were mostly too light."}, "notes": ["A carrier's mass is the harmonic mean over directions.", "The distance to the next band is the least at one k-point, among the states within 0.1 eV of the edge.", "Spin–orbit coupling on its heavy atoms can change the masses markedly.", "Coordinates of k are in the reciprocal axes of the conventional cell.", "The remaining notes are on the crystal's structure and ground state.", "The gap in r²SCAN is typically 20 to 30% too narrow, by our tests."], "caution": "The crystal's structure or ground state is in some doubt; see the notes after the results.", "structure": {"cell": {"a": 6.928, "b": 12.227, "c": 11.417, "beta": 128.96}, "sites": [["K", "4e", 0.1074, 0.1049, 0.3716], ["Sn", "4e", 0.299, 0.6285, 0.6148], ["P", "4e", 0.3437, 0.1621, 0.1336], ["S", "4e", 0.1293, 0.2354, 0.6458], ["S", "4e", 0.127, 0.0833, 0.9276], ["S", "4e", 0.3886, 0.75, 0.8494], ["S", "4e", 0.4911, 0.5466, 0.1963]], "relaxed_in": "r²SCAN", "starting_structure": "a measured one from the Crystallography Open Database"}, "values": {"electron_mass_mₑ": 0.9, "electron_masses_by_direction_mₑ": {"along b": 0.6, "at 12° from a": 1.2, "at 12° from the normal to the ab plane": 1.2}, "electron_density_of_states_mass_mₑ": 0.91, "effective_density_of_conduction_states_at_300_K_per_cm3": 2.2e+19, "conduction_bottom_at": "Γ", "distance_to_the_next_conduction_band_eV": 0.26, "hole_mass_mₑ": 1.8, "hole_masses_by_direction_mₑ": {"at 25° from the normal to the ab plane": 0.83, "at 7° from [10−1]": 3.6, "along b": 5.0}, "hole_density_of_states_mass_mₑ": 3.0, "effective_density_of_valence_states_at_300_K_per_cm3": 1.3e+20, "valence_top_at": "near k = (0.14, 0.02, −0.24)", "distance_to_the_next_valence_band_eV": 0.0}, "ground_state": {"method": "r²SCAN", "program": "dft", "energy_above_hull_meV_per_atom": 0, "magnetic_order": "none"}, "notes_on_the_results": {"notes": ["The remaining notes are on the crystal's structure and ground state.", "Its volume ends 8% larger than in the measured structure from which it began, which is beyond the usual error."]}, "run_times": {"this_property": ["r²SCAN single point with band energies, 6 runs (28 atoms, 12 k-points): from 12 s (bands at 12 k-points) to 75 s (bands at 320 k-points) on 16 vCPUs (AMD EPYC), summing to 4.4 min.", "r²SCAN single point with band energies (28 atoms, 12 k-points, bands at 1 k-point): 20 s on 4 vCPUs (AMD EPYC).", "BoltzTraP2, band interpolation and Boltzmann transport (28 atoms, 8 bands, 442 irreducible k-points): 8 s on 4 vCPUs (Intel Xeon).", "Together these used 72 vCPU-minutes."]}}